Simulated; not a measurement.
{"formula": "CeYb(PO4)2", "space_group": "C2", "property": "plasma frequency and Fermi velocity", "method": {"name": "r²SCAN+U (U = 1 eV on Ce)", "program": "The DFT code and BoltzTraP2 26.3.1", "known_error": "In our tests on 28 metals, its plasma frequencies missed the measured ones by 13% in the median and were mostly too high, most of all in the magnets Fe and FeSn, at 1.7 and 2.6 times the measured."}, "notes": ["BoltzTraP2 interpolated the bands from 1037 irreducible k-points. The sums over the Fermi surface are at 300 K, without spin–orbit coupling. The plasma frequency is Drude's, unscreened. All electrons are taken to have one mean free path λ, which isn't calculated. Correlations that make electrons heavier are left out.", "These figures depend on the U, and this method can leave a real Mott insulator metallic.", "These are the figures of the magnetic order that is given, and can change much with that order.", "Where Ce's 4f states lie at the Fermi level, their correlation can make the real velocity and plasma frequency far lower.", "The remaining notes are on the crystal's structure and ground state.", "r²SCAN binds trivalent Yb too weakly, by about 0.6 eV for each Yb atom beyond its usual error, and divalent YbCl₂ by 0.4, in our tests against measurement. It also puts Yb's filled 4f levels too high, which narrows the gap of a compound of divalent Yb or closes it.", "r²SCAN+U can choose the wrong magnetic order, or give one to a crystal that really has none."], "caution": "Some of these results are doubtful; see the notes after them.", "values": {"plasma_frequency_eV": 0.07, "rms_fermi_velocity_1e5_m_per_s": 0.05, "resistivity_times_mean_free_path_1e-16_ohm_m2": 578, "lowest_plasma_frequency_eV": 0.04, "highest_plasma_frequency_eV": 0.08, "resistivity_times_mean_free_path_along_best_axis_1e-16_ohm_m2": 435, "resistivity_times_mean_free_path_along_worst_axis_1e-16_ohm_m2": null, "spin_polarisation_of_current_percent": 100}, "structure": {"cell": {"a": 7.494, "b": 5.036, "c": 7.938, "beta": 91.61}, "sites": [["Ce", "2a", 0, 0, 0], ["Yb", "2b", 0, 0.0149, 0.5], ["P", "4c", 0.1098, 0.4483, 0.2595], ["O", "4c", 0.0534, 0.2597, 0.7452], ["O", "4c", 0.0564, 0.7423, 0.2645], ["O", "4c", 0.2173, 0.3637, 0.417], ["O", "4c", 0.2011, 0.3893, 0.0905]], "relaxed_in": "r²SCAN+U (U = 1 eV on Ce)", "starting_structure": "a calculated one from the Alexandria database"}, "ground_state": {"method": "r²SCAN+U", "program": "dft", "energy_above_hull_meV_per_atom": 34, "magnetic_order": "ferrimagnetic", "kind_of_order_is_decided_in_this_method": false}, "notes_on_the_results": {"notes": ["The plasma frequency is 0.08 eV along c, 0.07 along b and 0.04 normal to the bc plane, with a root mean square of 0.07.", "The resistivity times λ is 435 × 10⁻¹⁶ Ω m² at 2° from c, 476 along b and 1300 at 2° from the normal to the bc plane, with a harmonic mean of 578. A product of over 999 isn't given as a value, since it is only rough, and the k-mesh's noise can make it far too low.", "The mean plasma frequency is 0.07 eV for the spin of the positive moments and 0.00 eV for the spin of the negative moments, which add in squares. In these sums the two spins have 1.00 and 0.00 states per eV and atom. With one relaxation time, the current's spin polarisation is 100%, in favour of the spin of the positive moments.", "A plasma frequency under 0.2 eV may be mostly the k-mesh's noise.", "The remaining notes are on the crystal's structure and ground state.", "The ground state's Fermi level lies less than 0.1 eV above a gap of about 0.8 eV, with 1 electron between them for every 12 atoms, and less than 0.1 eV below a gap of about 1.6 eV, with 1 hole between them for every 12 atoms.", "The crystal comes out as a metal with its U, which suits insulators: a U favours moments, and an order of charges or orbitals that would open a gap can be missed."]}, "run_times": {"this_property": ["r²SCAN+U single point with band energies, 16 runs (12 atoms, 605 k-points, spin-polarised): from 4.3 min (bands at 320 k-points) to 35 min (bands at 519 k-points) on 16 vCPUs, summing to 4.9 h.", "r²SCAN+U single point with band energies, 2 runs (12 atoms, 605 k-points, spin-polarised): 4.0 min (bands at 518 k-points) and 5.8 min (bands at 519 k-points) on 32 vCPUs (Intel Xeon).", "BoltzTraP2, band interpolation and Boltzmann transport, 3 runs (12 atoms, 2 bands): from 3 s (140 irreducible k-points) to 6 s (1,037 irreducible k-points) on 4 vCPUs (AMD EPYC), summing to 12 s.", "Together these used 83 vCPU-hours."]}}